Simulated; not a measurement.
{"formula": "CsAg(SeO4)2", "space_group": "C2/m", "property": "band gap", "method": {"name": "HSE06, without phonons or spin–orbit coupling, but for the values that name the coupling", "program": "dft", "known_error": "In our one test on a compound with trivalent Cu, Ag or Au, the mixed-valent AgO, HSE06's gap was a few tenths of an eV narrower than the measured one, though it often overstates other metals' gaps between d levels."}, "notes": ["HSE06's band edges were sought on its k-mesh, at points where the ground state's bands lie at or near their edges, and where its own levels pointed to a narrower gap. So a place that symmetry doesn't fix is usually taken from those bands, and is only rough.", "Coordinates of k are in the reciprocal axes of the conventional cell."], "structure": {"cell": {"a": 10.613, "b": 5.347, "c": 7.909, "beta": 115.18}, "sites": [["Cs", "2a", 0, 0, 0], ["Ag", "2d", 0, 0.5, 0.5], ["Se", "4i", 0.1965, 0, 0.645], ["O", "4i", 0.1792, 0, 0.4327], ["O", "4i", 0.3524, 0, 0.8101], ["O", "8j", 0.114, 0.2468, 0.6916]], "relaxed_in": "r²SCAN", "starting_structure": "a calculated one, made by putting other elements into a structure from the Materials Project or the Crystallography Open Database and relaxing it with the learned potential PET-OMat"}, "values": {"band_gap_eV": 2.06, "gap_type": "indirect", "valence_top_at": "zone-boundary point k = (1, 0, −0.5)", "conduction_bottom_at": "near k = (0, 0.49, 0.5)", "least_direct_gap_eV": 2.18, "least_direct_gap_at": "near k = (0, 0.49, 0.5)", "band_gap_with_spin_orbit_eV": 2.06}, "ground_state": {"method": "r²SCAN", "program": "dft", "energy_above_hull_meV_per_atom": 31, "band_gap_eV": 1.03, "magnetic_order": "none"}, "notes_on_the_results": {"notes": ["Spin–orbit coupling doesn't change the gap in r²SCAN on this structure, and so is taken not to change HSE06's.", "In hindsight, the test on AgO probably shows no error of HSE06's."]}, "run_times": {"this_property": ["HSE06 single point with band energies (12 atoms, 100 k-points, bands at 5 k-points): 36 s on 16 vCPUs (AMD EPYC).", "r²SCAN+SOC single point with band energies (12 atoms, 60 k-points, with a search for the band edges over many further k-points): 22 s on 16 vCPUs (Intel Xeon).", "Together these used 15 vCPU-minutes.", "Of these, the runs added for a study of the band edges with spin–orbit coupling (methods run: r²SCAN+SOC) used 5.9 vCPU-minutes.", "A calculation may also rest on runs that weren't added for it."]}}